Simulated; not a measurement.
{"material": "amorphous Si₆₉Mg₂₃B₈ oxynitride with 5% N", "family": "silicate glasses and oxynitrides", "design": {"base": "Si", "second": "B", "second_percent": 8, "third": "Mg", "third_percent": 23, "fourth": null, "fourth_percent": 0, "nitrogen": 5}, "nominal_atomic_percent": {"B": 2.98, "Mg": 8.56, "N": 3.14, "O": 59.66, "Si": 25.67}, "method": "One cell of this glass, which learned potentials quenched from the melt and DFT then relaxed. One cell's values scatter about the glass's. Springs kept the hot anions from pairing. So fast a quench leaves more disorder than a real glass has, and the composition may really crystallise or unmix. VASP then calculated the cells in r²SCAN+rVV10 at one k-point, without spin. A cell counts as relaxed if no force is over 0.15 eV/Å. A learned potential proposes how the ions follow a strain or a field, and directions in which it slides are pinned. That can leave one cell's modulus a fifth too high. The moduli are Voigt's averages, an upper bound. Neighbours are counted within 1.32 times the cation's usual distance to its three nearest anions, and their means are over the cations. The mean bond length averages each kind of bond's median. The formation energy is from the elements' crystals and molecules, whose runs had their own cutoff and k-meshes, with no correction. The electrons' responses are plain r²SCAN's. The spectrum is of independent electrons on a finer mesh, with the empty bands raised by HSE06's shift. Tauc's line is fitted where α is 30,000 to 200,000 per cm, and no gap is given where it ends well below the cells' lowest transitions. The index is at 633 nm, from ε∞ in a finite field, with that spectrum's dispersion.", "check_against_measurements": {"summary": "Against measurements on dense films and bulk glasses of oxides and oxynitrides, this method's mean error, and its root-mean-square error in a change, were: density 1% low and 5% (45 cases); Young's modulus 18% low and 21% (29 cases); index 1% high and 3% (34 cases); dielectric constant κ 3% low and 37% (76 cases); Tauc gap 13% low and 23% (31 cases, and 1 with no value). Over amorphous materials of all sorts, they were 1% high and 2% for 50 bond lengths, and 1% high and 13% for 53 coordination numbers. No formation energy or thermal conductivity was compared.", "properties": {"density": {"bar": "met", "least_change_taken_as_resolved": "12%"}, "Young's modulus": {"bar": "missed, with an error in a change of 21% (23% among films), against a bar of 11% and 64% for predicting no change", "least_change_taken_as_resolved": "26%"}, "refractive index": {"bar": "missed, with an error in a change of 4.1% among films, against a bar of 3.5% and 19% for predicting no change", "least_change_taken_as_resolved": "7%"}, "dielectric constant κ": {"bar": "missed, with an error in a change of 37% (45% among films), against a bar of 15% and 90% for predicting no change", "least_change_taken_as_resolved": "57%"}, "Tauc gap": {"bar": "missed, with an error in a change of 23%, against a bar of 9% and 39% for predicting no change", "least_change_taken_as_resolved": "26%"}, "mean bond length": {"bar": "missed, with an error in a change of 2.7% among films, against a bar of 2% and 22% for predicting no change", "least_change_taken_as_resolved": "4%"}, "mean coordination number": {"bar": "missed, with an error in a change of 13% (15% among films), against a bar of 10% and 69% for predicting no change", "least_change_taken_as_resolved": "17%"}}}, "atoms_in_the_cell": {"B": 3, "Mg": 9, "N": 3, "O": 59, "Si": 25}, "density_g_per_cm3": 2.492, "youngs_modulus_gpa": 76.884, "mean_coordination": 4.108, "mean_bond_length_angstrom": 1.724, "formation_energy_ev_per_atom": -2.837, "bulk_modulus_gpa": 49.423, "shear_modulus_gpa": 30.984, "failures": [], "structure_from_the_learned_potential": {"cubic_cell_side_angstrom": 10.902, "positions_angstrom": {"B": [[9.286, 2.117, 7.144], [0.026, 1.532, 4.956], [8.428, 7.1, 5.125]], "Mg": [[6.519, 9.165, 5.98], [0.163, 10.338, 2.663], [3.417, 6.069, 1.023], [0.154, 6.454, 5.291], [5.041, 6.6, 4.362], [9.136, 10.686, 5.463], [4.482, 2.969, 8.09], [2.791, 9.767, 0.059], [5.278, 4.591, 10.353]], "N": [[1.494, 1.768, 5.493], [4.098, 8.044, 5.459], [5.399, 5.083, 5.736]], "O": [[6.132, 8.752, 0.326], [2.161, 3.469, 3.328], [7.504, 5.352, 7.507], [2.431, 5.307, 5.277], [4.014, 2.793, 4.911], [10.433, 1.378, 1.654], [5.402, 2.6, 9.776], [5.861, 2.445, 6.518], [3.303, 0.803, 7.676], [10.049, 6.609, 1.589], [8.038, 1.602, 7.534], [9.224, 6.751, 6.268], [6.327, 2.969, 1.299], [10.58, 2.608, 4.048], [6.419, 3.381, 3.99], [1.736, 9.698, 9.45], [6.534, 0.549, 0.309], [9.255, 6.937, 4.02], [5.729, 10.816, 7.311], [1.234, 5.148, 0.943], [2.999, 6.456, 7.539], [1.587, 2.539, 0.481], [3.017, 1.021, 3.332], [4.16, 1.578, 0.95], [5.477, 6.17, 0.645], [5.158, 7.866, 2.642], [0.906, 4.103, 9.444], [5.591, 7.179, 7.473], [1.467, 10.79, 1.167], [9.997, 9.629, 8.933], [0.705, 5.093, 6.989], [7.179, 0.259, 5.312], [2.607, 8.868, 3.42], [3.493, 5.787, 2.977], [9.904, 3.104, 7.856], [2.588, 10.232, 5.705], [9.808, 5.585, 8.666], [9.628, 9.087, 2.512], [2.894, 3.719, 7.444], [3.832, 8.993, 7.921], [9.956, 3.99, 1.975], [9.823, 1.556, 6.043], [8.297, 7.636, 8.672], [7.602, 7.31, 1.956], [3.328, 4.509, 10.715], [0.131, 0.874, 9.968], [3.106, 8.005, 0.961], [5.241, 4.773, 8.474], [5.692, 1.083, 2.991], [4.181, 10.127, 1.798], [7.174, 7.535, 5.075], [0.709, 0.165, 7.479], [0.748, 5.608, 3.419], [1.228, 7.975, 5.444], [4.725, 10.454, 9.728], [8.272, 2.037, 2.803], [8.36, 9.487, 6.84], [7.382, 9.952, 9.273], [10.707, 0.215, 4.387]], "Si": [[4.32, 10.493, 8.124], [10.887, 5.31, 1.971], [2.296, 5.031, 3.712], [6.241, 10.103, 10.374], [5.417, 3.498, 5.27], [5.61, 1.893, 0.262], [1.807, 4.011, 10.776], [2.616, 2.259, 4.322], [0.726, 1.173, 0.534], [3.724, 8.64, 2.298], [8.547, 9.219, 8.41], [8.697, 6.354, 7.81], [2.388, 5.079, 6.888], [6.145, 7.466, 1.313], [6.702, 2.353, 2.788], [9.811, 2.513, 2.657], [2.567, 8.728, 5.074], [9.117, 7.608, 2.48], [4.052, 7.619, 7.083], [6.768, 1.067, 6.63], [5.909, 5.558, 7.27], [1.99, 0.542, 6.579], [0.467, 10.49, 8.988], [4.236, 0.754, 2.339], [10.796, 4.385, 8.24]]}}, "structure_relaxed_by_dft": {"cubic_cell_side_angstrom": 10.892, "positions_angstrom": {"B": [[9.277, 2.108, 7.137], [0.021, 1.529, 4.954], [8.432, 7.112, 5.116]], "Mg": [[6.499, 9.169, 5.959], [0.175, 10.325, 2.655], [3.417, 6.057, 1.019], [0.149, 6.455, 5.289], [5.025, 6.59, 4.357], [9.105, 10.68, 5.416], [4.486, 2.986, 8.106], [2.787, 9.734, 0.056], [5.293, 4.591, 10.351]], "N": [[1.488, 1.773, 5.495], [4.097, 8.049, 5.453], [5.365, 5.079, 5.736]], "O": [[6.127, 8.743, 0.338], [2.161, 3.466, 3.321], [7.508, 5.34, 7.454], [2.426, 5.299, 5.274], [4.012, 2.773, 4.903], [10.435, 1.381, 1.653], [5.418, 2.596, 9.77], [5.847, 2.453, 6.528], [3.292, 0.807, 7.683], [10.048, 6.607, 1.575], [8.026, 1.599, 7.533], [9.233, 6.755, 6.259], [6.322, 2.968, 1.313], [10.568, 2.613, 4.047], [6.416, 3.373, 4.001], [1.739, 9.688, 9.428], [6.543, 0.546, 0.318], [9.266, 6.952, 4.01], [5.716, 10.814, 7.311], [1.246, 5.133, 0.951], [3.0, 6.457, 7.527], [1.605, 2.526, 0.478], [2.996, 1.014, 3.321], [4.16, 1.575, 0.942], [5.47, 6.16, 0.655], [5.15, 7.857, 2.649], [0.906, 4.1, 9.443], [5.598, 7.18, 7.46], [1.472, 10.768, 1.158], [9.979, 9.616, 8.933], [0.707, 5.096, 6.987], [7.153, 0.276, 5.298], [2.592, 8.857, 3.418], [3.489, 5.787, 2.975], [9.908, 3.092, 7.845], [2.587, 10.233, 5.704], [9.79, 5.57, 8.663], [9.61, 9.096, 2.477], [2.892, 3.711, 7.448], [3.836, 8.985, 7.92], [9.939, 3.992, 1.972], [9.803, 1.546, 6.03], [8.282, 7.626, 8.648], [7.595, 7.287, 1.971], [3.34, 4.498, 10.696], [0.133, 0.871, 9.956], [3.1, 7.985, 0.962], [5.253, 4.78, 8.475], [5.678, 1.074, 2.992], [4.169, 10.111, 1.795], [7.178, 7.545, 5.069], [0.697, 0.172, 7.472], [0.742, 5.607, 3.42], [1.227, 7.972, 5.46], [4.719, 10.441, 9.735], [8.267, 2.021, 2.807], [8.344, 9.493, 6.821], [7.365, 9.937, 9.256], [10.7, 0.212, 4.372]], "Si": [[4.311, 10.489, 8.13], [10.879, 5.306, 1.967], [2.29, 5.027, 3.709], [6.239, 10.09, 10.372], [5.403, 3.494, 5.271], [5.617, 1.891, 0.269], [1.819, 3.999, 10.766], [2.607, 2.252, 4.316], [0.732, 1.167, 0.532], [3.713, 8.626, 2.302], [8.533, 9.211, 8.391], [8.693, 6.343, 7.79], [2.391, 5.075, 6.885], [6.14, 7.457, 1.324], [6.698, 2.341, 2.8], [9.803, 2.51, 2.653], [2.563, 8.727, 5.074], [9.114, 7.608, 2.464], [4.059, 7.617, 7.075], [6.753, 1.072, 6.631], [5.908, 5.557, 7.256], [1.985, 0.55, 6.581], [0.46, 10.475, 8.976], [4.221, 0.75, 2.333], [10.789, 4.378, 8.235]]}}, "run_times": ["melt and quench on the learned potential PET-MAD-S 1.6 (with VASP's single points, to correct its pressure), 6 runs (97 to 102 atoms): 2,776 to 3,602 s each on 4 vCPUs (Intel Xeon).", "r²SCAN+rVV10 relaxation in VASP, 6 runs (97 to 102 atoms): 209 to 412 s each on 16 vCPUs (AMD EPYC, Intel Xeon).", "r²SCAN response to a field in VASP, 4 runs (97 to 102 atoms): 581 to 1,886 s each on 16 vCPUs (AMD EPYC, Intel Xeon).", "r²SCAN+rVV10 force constants in VASP, 4 runs (97 to 102 atoms): 391 to 982 s each on 16 vCPUs (AMD EPYC, Intel Xeon).", "r²SCAN+rVV10 elastic constants in VASP, 6 runs (97 to 102 atoms): 545 to 1,047 s each on 16 vCPUs (AMD EPYC, Intel Xeon).", "HSE06 levels in VASP, 4 runs (97 to 102 atoms): 104 to 149 s each on 16 vCPUs (AMD EPYC, Intel Xeon).", "r²SCAN optical spectrum in VASP, 4 runs (97 to 102 atoms): 282 to 427 s each on 16 vCPUs (AMD EPYC, Intel Xeon)."]}